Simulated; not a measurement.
{"material": "amorphous Hf₂Si₂O₅N₂", "defect": "Si in place of O", "method": "These results are calculated by density functional theory, in the hybrid HSE06 unless a key names another functional. The film is modelled by 6 periodic cells, with no surface, which were chosen from 12 for a low energy, a wide gap and few dangling bonds. First the learned potential PET-MAD-S 1.6 quenched them from the melt at about 70 K/ps, with springs to keep hot anions from pairing. r²SCAN then aged each by keeping whichever of over 100 local disturbances lowered it, and r²SCAN+rVV10 relaxed it to zero stress. Plain r²SCAN then relaxed its atoms once more. Each site is a random O atom of a cell. The film only relaxes about the defect, and isn't melted or annealed with it, so an impurity that was there during growth may be bonded otherwise. Our plane-wave PAW DFT code relaxed each charge at fixed volume and spin, first in r²SCAN (500 eV) from distorted starts and from the neighbouring charges' structures, and then in HSE06 (450 eV) from the best of those, at Γ. Spin–orbit coupling and zero-point motion are left out. Charged cells have Kumagai and Oba's correction, and vertical levels that of Gake et al., both in our own code, with the film's dielectric constants from perturbation theory in r²SCAN, at Γ in one to three of its cells.", "known_error": "In our tests, mostly on vacancies, H and main-group guests in oxides and nitrides, a site's thermodynamic level in HSE06 moved by 0.05 eV in VASP at the same structures (root mean square), by 0.2 in a cell four times as large, and by 0.2 with 60% more starts, which moved a mean of six sites by 0.1. Most hardly moved, and a few by 1 eV or more. Those starts moved HSE06's vertical levels by 0.4 eV, and formation energies in both HSE06 and r²SCAN by 0.2, apart from two sites in Si₃N₄. Where we compared them, HSE06's gaps of such cells lay from about 1.5 eV under measured ones (SiO₂ and AlN) to about 1 over (Nb₂O₅), so whether a level near an edge is in a real film's gap isn't settled.", "check_against_measurements": "We found no measured level of an identified defect in an amorphous nitride. In HSE06, eleven vertical levels in amorphous oxides were 0.9 eV from measured absorption, photoemission and detrapping energies (root mean square), which misses our bar of 0.6, though an absorption also has the attraction that these leave out. The error in a change was 1.2 eV, against 2.1 for predicting none. HSE06's thermodynamic levels in two silicate glasses failed against redox potentials in melts: under 80% of pairs were in order, and changes were worse than predicting none. A melt compensates each charge and these cells don't, and the errors follow the defect's charge, by about 1 eV for each unit.", "definitions": "A level is the Fermi level at which two relaxed charges are equal in energy, whatever barrier lies between them. A vertical level keeps the atoms of its first charge, and has no attraction between electron and hole. Each method's edges are its own highest filled and lowest empty levels of the same cell with nothing added. They can be tail states, and they and the film's own traps can lie on the miscoordinated atoms that a fast quench leaves. U is the level at which a charge gains an electron less that at which it loses one. It is given only at sites where every carrier is on or beside the defect, so its mean needn't be the difference of the mean levels. A carrier counts as spread if under about half of it lies in a sphere of 15 atoms' volume. So small a cell can't hold a shallow, hydrogen-like state. A state with no unpaired electron is spin-restricted. Each method has its own state of each charge, which is the lowest that it found, except that one with a spread carrier has to be 0.7 eV lower to count, and one with a carrier trapped elsewhere 0.5 eV. Charges that weren't tried can be lower, as the film itself can trap further carriers. A bond is any contact within 0.45 Å of the covalent radii's sum that no third atom bridges at over 80°. Formation energies have the Fermi level at the method's own valence edge, and exchange atoms with Si and O₂ molecules. They leave out what the glass itself gained, where undoing the defect shows a gain. An atom's spin or share is that in its Voronoi cell.", "charges_tried": ["+2", "+1", "0", "−1", "−2"], "site": "5 of 6", "place_angstrom": [2.47, 7.1, 2.05], "bonds_of_the_O_that_was_there_in_r2scan": "Si at 1.66, Hf at 2.23, Hf at 2.34 Å", "the_host_cells_atoms_by_number_of_bonds_in_r2scan": {"Hf": {"4": 2, "5": 2, "6": 10, "7": 6}, "N": {"3": 11, "4": 8, "5": 1}, "O": {"2": 23, "3": 24, "4": 3}, "Si": {"4": 20}}, "structure_before_relaxing_made_from_the_r2scan_host": {"lattice_angstrom": [[10.618, -0.481, -0.106], [-0.513, 11.614, -0.284], [-0.089, -0.256, 11.61]], "positions_angstrom": {"Hf1": [6.09, 10.87, 4.7], "Hf2": [5.88, 0.7, 11.68], "Hf3": [9.76, 3.67, 6.21], "Hf4": [1.76, 4.45, 9.17], "Hf5": [2.47, 8.96, 8.69], "Hf6": [9.91, 1.91, 2.24], "Hf7": [1.46, 0.13, 4.27], "Hf8": [2.86, 9.08, 4.97], "Hf9": [1.27, 7.53, 0.09], "Hf10": [4.61, 1.4, 3.72], "Hf11": [6.99, 8.47, 8.68], "Hf12": [1.08, 6.0, 3.4], "Hf13": [9.9, 6.25, 8.95], "Hf14": [1.81, 0.58, 9.73], "Hf15": [5.32, -0.4, 8.41], "Hf16": [8.43, -0.03, 9.3], "Hf17": [5.89, 6.72, 4.88], "Hf18": [1.42, 6.44, 6.51], "Hf19": [10.07, 9.62, 10.82], "Hf20": [10.38, 9.17, 7.0], "N21": [6.14, 7.63, 6.65], "N22": [10.36, 0.13, 10.39], "N23": [6.43, 0.44, 9.86], "N24": [4.68, 5.22, 5.79], "N25": [2.71, 1.22, 2.49], "N26": [1.7, 9.86, 3.48], "N27": [3.56, 3.17, 3.98], "N28": [1.33, 4.07, 2.5], "N29": [8.08, 9.82, 10.1], "N30": [0.23, 5.09, 7.69], "N31": [3.77, 3.9, 9.77], "N32": [4.62, 10.05, 6.0], "N33": [8.84, 2.13, 9.4], "N34": [4.44, 7.88, 3.98], "N35": [3.41, 7.6, 6.94], "N36": [6.13, 10.68, 0.53], "N37": [3.26, 1.52, 11.28], "N38": [-0.24, 3.24, 0.46], "N39": [10.15, 5.33, 4.83], "N40": [0.63, 1.97, 3.83], "O41": [10.26, 7.29, 3.1], "O42": [2.8, 5.41, 7.72], "O43": [8.35, 2.83, 2.98], "O44": [5.02, 6.34, 1.87], "O45": [7.47, 2.22, 0.49], "O46": [5.77, 5.27, 11.04], "O47": [8.82, 7.84, 8.15], "O48": [6.4, 3.51, 9.19], "O49": [4.63, 1.17, 7.47], "O50": [4.69, 9.06, 8.51], "O51": [9.15, 0.14, 1.98], "O52": [9.87, 9.94, 2.9], "O53": [4.3, 8.8, 1.39], "O54": [5.83, 2.0, 2.27], "O55": [2.04, 4.97, 5.07], "O56": [7.78, 6.66, 4.2], "O57": [4.47, 3.91, 0.88], "O58": [8.12, 3.71, 7.21], "O59": [2.02, 1.0, 7.81], "O60": [5.23, 5.86, 8.55], "O61": [1.74, 7.43, 4.76], "O62": [2.45, 8.1, 10.43], "O63": [8.56, 4.93, 9.47], "O64": [5.99, 1.1, 5.02], "O65": [6.79, 4.5, 1.77], "O66": [2.13, 4.4, -0.09], "O67": [7.2, 9.95, 3.24], "O68": [10.13, 1.73, 6.39], "O69": [0.36, 5.96, 1.21], "O70": [8.37, 9.26, 0.91], "O71": [1.72, 9.71, 6.63], "O72": [3.01, 10.9, 9.09], "O73": [3.08, 0.7, 5.34], "O74": [7.27, -1.31, 8.09], "O75": [9.26, 10.97, 7.5], "O76": [0.87, 5.91, 10.16], "O77": [10.39, 10.8, 5.43], "O78": [0.55, 10.12, 9.12], "O79": [3.05, 3.07, 6.58], "O80": [-0.44, 8.03, 10.62], "O81": [4.67, 10.92, 3.02], "O82": [0.99, 2.65, 9.65], "O83": [9.69, 7.99, 5.55], "O84": [0.76, 7.8, 7.92], "O85": [1.76, -0.21, 0.22], "O86": [0.51, 9.14, 1.12], "O87": [6.41, 8.04, 10.59], "O88": [8.33, -0.1, 5.69], "O89": [3.76, 11.34, 0.65], "Si90": [7.13, 2.93, 1.91], "Si91": [9.35, 6.81, 4.5], "Si92": [3.2, 1.47, 6.83], "Si93": [5.55, 5.13, 0.95], "Si94": [10.17, 1.83, 10.39], "Si95": [4.04, 7.54, 2.38], "Si96": [8.38, 10.25, 2.23], "Si97": [0.35, 9.21, 2.73], "Si98": [4.81, 8.63, 6.88], "Si99": [9.75, 0.18, 6.35], "Si100": [8.0, 3.52, 8.86], "Si101": [7.07, 9.29, 11.37], "Si102": [0.84, 4.42, 0.93], "Si103": [4.27, 6.06, 7.24], "Si104": [4.78, 10.32, 1.49], "Si105": [3.4, 3.22, 11.27], "Si106": [2.08, 2.71, 3.21], "Si107": [3.43, 4.12, 5.36], "Si108": [5.3, 4.61, 9.61], "Si109": [2.92, 0.67, 0.92], "Si110": [2.47, 7.1, 2.05]}}, "gap_in_hse06_ev": 4.62, "gap_in_r2scan_ev": 3.65, "levels": [{"charges": "+2/+1", "above_valence_edge_in_hse06_ev": 2.41, "below_conduction_edge_in_hse06_ev": 2.21, "above_valence_edge_in_r2scan_ev": 1.73}, {"charges": "+1/0", "above_valence_edge_in_hse06_ev": 1.57, "below_conduction_edge_in_hse06_ev": 3.05, "above_valence_edge_in_r2scan_ev": 0.97, "notes_on_hse06": ["Here a carrier lies mainly on the film's atoms beyond the defect's first neighbours at charge 0, in a trap that the film has anyway or that the defect made."]}, {"charges": "0/−1", "above_valence_edge_in_hse06_ev": 3.83, "below_conduction_edge_in_hse06_ev": 0.79, "above_valence_edge_in_r2scan_ev": 3.08, "notes_on_hse06": ["Here a carrier lies mainly on the film's atoms beyond the defect's first neighbours at charge 0, in a trap that the film has anyway or that the defect made."]}, {"charges": "−1/−2", "above_valence_edge_in_hse06_ev": 3.13, "below_conduction_edge_in_hse06_ev": 1.49, "above_valence_edge_in_r2scan_ev": 2.54}, {"charges": "+2/0", "above_valence_edge_in_hse06_ev": 1.99, "below_conduction_edge_in_hse06_ev": 2.63, "above_valence_edge_in_r2scan_ev": 1.35, "notes_on_hse06": ["Here a carrier lies mainly on the film's atoms beyond the defect's first neighbours at charge 0, in a trap that the film has anyway or that the defect made."]}, {"charges": "0/−2", "above_valence_edge_in_hse06_ev": 3.48, "below_conduction_edge_in_hse06_ev": 1.14, "above_valence_edge_in_r2scan_ev": 2.81, "notes_on_hse06": ["Here a carrier lies mainly on the film's atoms beyond the defect's first neighbours at charge 0, in a trap that the film has anyway or that the defect made."]}], "vertical_levels": [{"from_charge": "+2", "to_charge": "+1", "above_valence_edge_in_hse06_ev": 3.79, "below_conduction_edge_in_hse06_ev": 0.83}, {"from_charge": "+1", "to_charge": "+2", "above_valence_edge_in_hse06_ev": 0.56, "below_conduction_edge_in_hse06_ev": 4.06}, {"from_charge": "+1", "to_charge": "0", "above_valence_edge_in_hse06_ev": 3.15, "below_conduction_edge_in_hse06_ev": 1.47}, {"from_charge": "−1", "to_charge": "0", "above_valence_edge_in_hse06_ev": 1.6, "below_conduction_edge_in_hse06_ev": 3.02}, {"from_charge": "−1", "to_charge": "−2", "above_valence_edge_in_hse06_ev": 4.01, "below_conduction_edge_in_hse06_ev": 0.61}, {"from_charge": "−2", "to_charge": "−1", "above_valence_edge_in_hse06_ev": 2.21, "below_conduction_edge_in_hse06_ev": 2.41}], "states_in_hse06": [{"charge": "+2", "unpaired_electrons": 0, "carriers": "on or beside the defect", "lowest_of_the_charges_tried_at_fermi_levels": "below 1.99 eV", "formation_energy_in_r2scan_ev": 5.36, "correction_included_in_hse06_ev": 0.72, "bonds_of_the_added_Si": "O at 1.76, N at 1.82, Si at 2.27, Hf at 2.98 Å", "new_bonds_between_anions": ["N26–Si110 at 1.82 Å", "O61–Si110 at 1.77 Å"], "other_minima": [{"uncorrected_energy_over_this_in_hse06_ev": 0.17, "unpaired_electrons": 0, "carriers": "some trapped elsewhere in the film"}], "unpaired_electrons_tried_in_either_method": [0, 2], "starts": {"HSE06": 2, "r²SCAN": 11}, "largest_force_ev_per_angstrom": 0.045, "relaxed_positions_of_atoms_that_moved_over_0.15_angstrom": {"Hf1": [6.07, 10.7, 4.65], "Hf2": [5.84, 0.84, 11.56], "Hf3": [9.71, 3.53, 6.25], "Hf5": [2.48, 8.96, 8.84], "Hf8": [3.0, 9.06, 5.19], "Hf9": [1.04, 7.58, 0.08], "Hf12": [0.96, 5.74, 3.41], "Hf17": [6.03, 6.68, 5.11], "Hf18": [1.22, 6.43, 6.49], "N21": [6.2, 7.64, 6.84], "N26": [1.67, 9.58, 3.41], "N28": [1.3, 3.88, 2.47], "N34": [5.08, 8.19, 4.17], "N36": [6.27, 10.94, 0.44], "N39": [10.16, 5.14, 4.78], "O41": [10.14, 7.19, 3.14], "O44": [5.03, 6.37, 2.03], "O45": [7.36, 2.4, 0.4], "O51": [9.47, 0.04, 1.75], "O52": [9.77, 9.84, 3.0], "O53": [5.01, 8.87, 1.38], "O56": [7.89, 6.7, 4.5], "O61": [2.16, 7.22, 4.23], "O62": [2.37, 8.14, 10.61], "O64": [6.03, 0.94, 5.07], "O67": [7.14, 10.15, 3.01], "O68": [10.0, 1.58, 6.34], "O77": [10.44, 10.66, 5.42], "O83": [10.25, 7.55, 5.72], "O84": [0.88, 7.77, 8.06], "O86": [0.28, 9.25, 1.09], "O88": [8.36, -0.39, 5.61], "Si91": [9.45, 6.68, 4.59], "Si95": [4.64, 7.85, 2.58], "Si97": [0.16, 9.11, 2.69], "Si99": [9.73, 0.0, 6.29], "Si104": [5.0, 10.47, 1.45], "Si110": [2.38, 8.06, 2.69]}}, {"charge": "+1", "unpaired_electrons": 1, "carriers": "on or beside the defect", "formation_energy_in_r2scan_ev": 7.08, "correction_included_in_hse06_ev": 0.22, "bonds_of_the_added_Si": "N at 1.84, Si at 2.25, Hf at 2.72, Hf at 2.97 Å", "new_bonds_between_anions": ["N26–Si110 at 1.84 Å"], "atoms_with_most_spin": [{"atom": "Si110", "spin": 0.53}, {"atom": "Hf12", "spin": 0.14, "from_the_added_atom_angstrom": 3.0, "bonds": "O at 2.07, N at 2.10, O at 2.17, N at 2.19, O at 2.27, O at 2.34, Si at 2.97 Å"}], "other_minima": [{"uncorrected_energy_over_this_in_hse06_ev": -0.16, "unpaired_electrons": 1, "carriers": "some trapped elsewhere in the film"}], "unpaired_electrons_tried_in_either_method": [1, 3], "starts": {"HSE06": 2, "r²SCAN": 16}, "largest_force_ev_per_angstrom": 0.04, "relaxed_positions_of_atoms_that_moved_over_0.15_angstrom": {"Hf2": [5.83, 0.83, 11.58], "Hf9": [1.05, 7.6, -0.02], "Hf17": [6.01, 6.6, 5.1], "N21": [6.15, 7.57, 6.83], "N26": [1.69, 9.59, 3.26], "N34": [4.88, 7.99, 4.21], "N36": [6.26, 10.95, 0.49], "O41": [10.12, 7.21, 3.08], "O45": [7.36, 2.4, 0.4], "O51": [9.37, 0.12, 1.84], "O53": [5.18, 8.85, 1.52], "O56": [7.8, 6.54, 4.29], "O67": [7.18, 10.18, 3.17], "O80": [-0.55, 8.08, 10.5], "O86": [0.17, 9.23, 1.02], "Si95": [4.58, 7.78, 2.58], "Si97": [0.13, 9.12, 2.63], "Si104": [5.02, 10.45, 1.52], "Si110": [2.41, 8.25, 2.24]}}, {"charge": "0", "unpaired_electrons": 0, "carriers": "some trapped elsewhere in the film", "lowest_of_the_charges_tried_at_fermi_levels": "above 1.99 eV and below 3.48 eV", "formation_energy_in_r2scan_ev": 8.05, "bonds_of_the_added_Si": "N at 1.80, N at 1.91, Si at 2.35, Hf at 2.80 Å", "new_bonds_between_anions": ["N26–Si110 at 1.91 Å", "N34–Si110 at 1.80 Å"], "shortest_new_or_shortened_unbridged_contacts_between_the_films_cations": ["Hf17–Si95 at 2.74 Å"], "trapped_pairs": [{"what": "a pair of electrons", "mainly_on": [{"atom": "Si95", "share": 0.29, "from_the_added_atom_angstrom": 3.0, "bonds": "O at 1.66, O at 1.66, N at 1.75, Hf at 2.74 Å"}, {"atom": "Hf17", "share": 0.21, "from_the_added_atom_angstrom": 5.5, "bonds": "O at 1.96, N at 2.00, N at 2.06, Si at 2.74 Å"}]}], "other_minima": [{"uncorrected_energy_over_this_in_hse06_ev": 0.75, "unpaired_electrons": 0, "carriers": "on or beside the defect"}], "unpaired_electrons_tried_in_either_method": [0, 2], "starts": {"HSE06": 3, "r²SCAN": 24}, "largest_force_ev_per_angstrom": 0.037, "relaxed_positions_of_atoms_that_moved_over_0.15_angstrom": {"Hf1": [6.02, 11.09, 4.76], "Hf2": [6.15, 0.45, 12.14], "Hf3": [9.88, 3.57, 6.2], "Hf6": [10.1, 2.08, 2.28], "Hf7": [1.13, 0.25, 4.07], "Hf8": [2.73, 9.17, 4.94], "Hf9": [1.18, 7.72, -0.05], "Hf10": [4.46, 1.21, 3.39], "Hf12": [1.49, 6.14, 3.47], "Hf15": [5.29, -0.33, 8.73], "Hf16": [8.38, 0.08, 9.43], "Hf17": [6.39, 6.29, 5.32], "N21": [6.25, 7.65, 6.78], "N23": [6.39, 0.53, 10.19], "N24": [4.89, 5.04, 5.96], "N25": [2.33, 1.3, 2.44], "N26": [1.69, 9.78, 3.15], "N29": [7.99, 9.89, 10.2], "N32": [4.64, 9.73, 5.63], "N34": [3.3, 7.5, 3.25], "N36": [5.86, 10.31, 0.56], "N37": [2.79, 1.59, 11.19], "N38": [-0.16, 3.48, 0.45], "N39": [10.51, 5.22, 4.92], "N40": [0.67, 2.22, 4.16], "O41": [10.37, 7.09, 3.09], "O43": [8.58, 2.94, 3.23], "O44": [5.02, 5.9, 1.91], "O45": [8.05, 1.7, 1.08], "O46": [5.79, 5.12, 11.03], "O48": [6.4, 3.5, 9.02], "O49": [4.61, 0.82, 7.32], "O50": [4.6, 9.15, 8.37], "O51": [10.04, 0.03, 2.3], "O52": [9.71, 9.56, 3.2], "O53": [5.73, 8.38, 2.43], "O54": [6.04, 1.98, 2.39], "O55": [2.43, 5.1, 5.04], "O56": [8.07, 6.19, 4.33], "O57": [4.65, 3.54, 0.72], "O61": [1.5, 7.62, 4.99], "O63": [8.48, 5.02, 9.35], "O64": [5.69, 1.18, 4.91], "O65": [7.03, 4.25, 1.54], "O66": [2.31, 4.5, -0.08], "O67": [7.29, 10.7, 3.21], "O68": [10.18, 1.68, 6.64], "O69": [0.91, 6.15, 1.3], "O70": [8.3, 9.47, 1.01], "O73": [2.91, 0.51, 5.18], "O74": [7.15, -1.16, 8.23], "O77": [10.22, 10.82, 5.39], "O79": [3.2, 2.9, 6.45], "O80": [-0.5, 8.13, 10.48], "O85": [1.84, -0.37, 0.23], "O86": [0.09, 9.17, 1.05], "O87": [6.55, 7.91, 10.56], "O88": [8.18, 0.12, 5.96], "O89": [3.83, 12.02, 0.96], "Si90": [7.41, 2.8, 2.13], "Si91": [9.61, 6.63, 4.56], "Si92": [3.2, 1.28, 6.67], "Si93": [5.66, 4.83, 0.91], "Si95": [4.99, 7.06, 3.1], "Si96": [8.55, 10.37, 2.35], "Si97": [0.21, 9.07, 2.65], "Si99": [9.68, 0.18, 6.48], "Si102": [1.04, 4.55, 0.94], "Si104": [4.91, 9.7, 1.86], "Si106": [2.08, 2.8, 3.33], "Si107": [3.65, 4.0, 5.33], "Si109": [2.79, 0.78, 0.87], "Si110": [2.79, 8.71, 2.01]}}, {"charge": "−1", "unpaired_electrons": 1, "carriers": "on or beside the defect", "formation_energy_in_r2scan_ev": 11.13, "correction_included_in_hse06_ev": 0.05, "bonds_of_the_added_Si": "Si at 2.17, Hf at 2.55, Hf at 2.59 Å", "atoms_with_most_spin": [{"atom": "Si110", "spin": 0.56}], "unpaired_electrons_tried_in_either_method": [1], "starts": {"HSE06": 1, "r²SCAN": 15}, "largest_force_ev_per_angstrom": 0.022, "relaxed_positions_of_atoms_that_moved_over_0.15_angstrom": {"Hf2": [5.81, 0.76, 11.52], "Hf6": [10.01, 1.77, 2.15], "Hf9": [1.11, 7.57, 0.0], "Hf12": [0.91, 5.82, 3.47], "Hf17": [5.97, 6.67, 4.99], "N28": [1.17, 3.9, 2.51], "N31": [3.81, 3.98, 9.91], "N34": [4.82, 8.08, 4.14], "N36": [6.23, 10.88, 0.43], "N37": [3.46, 1.59, 11.39], "N39": [10.11, 5.39, 5.06], "N40": [0.64, 1.82, 3.82], "O43": [8.38, 2.54, 2.89], "O44": [5.64, 6.41, 2.12], "O51": [9.55, -0.09, 1.65], "O52": [9.88, 9.78, 2.97], "O53": [5.04, 8.85, 1.47], "O55": [1.91, 4.85, 5.15], "O57": [4.48, 4.16, 1.02], "O65": [6.98, 4.39, 1.73], "O67": [7.26, 10.21, 3.12], "O70": [8.26, 9.14, 0.91], "O80": [-0.57, 8.12, 10.53], "O86": [0.37, 9.22, 1.07], "Si93": [5.75, 5.19, 1.05], "Si95": [4.64, 7.67, 2.5], "Si96": [8.5, 10.19, 2.15], "Si104": [4.98, 10.44, 1.47], "Si105": [3.48, 3.31, 11.42], "Si110": [2.62, 7.03, 2.03]}}, {"charge": "−2", "unpaired_electrons": 0, "lowest_of_the_charges_tried_at_fermi_levels": "above 3.48 eV", "formation_energy_in_r2scan_ev": 13.67, "correction_included_in_hse06_ev": 0.33, "bonds_of_the_added_Si": "Si at 2.17, Hf at 2.50, Hf at 2.51 Å", "other_minima": [{"uncorrected_energy_over_this_in_hse06_ev": 0.09, "unpaired_electrons": 0}], "unpaired_electrons_tried_in_either_method": [0], "starts": {"HSE06": 2, "r²SCAN": 12}, "largest_force_ev_per_angstrom": 0.03, "relaxed_positions_of_atoms_that_moved_over_0.15_angstrom": {"Hf2": [5.8, 0.77, 11.52], "Hf6": [10.01, 1.8, 2.18], "Hf7": [1.45, -0.01, 4.22], "Hf12": [0.92, 5.88, 3.42], "N26": [1.84, 9.8, 3.46], "N28": [1.16, 3.9, 2.51], "N31": [3.8, 3.98, 9.92], "N34": [4.87, 8.15, 4.16], "N36": [6.25, 10.89, 0.42], "N37": [3.48, 1.59, 11.39], "N39": [10.12, 5.39, 5.08], "O43": [8.36, 2.57, 2.9], "O44": [5.55, 6.41, 2.18], "O46": [5.83, 5.35, 11.16], "O51": [9.56, -0.08, 1.74], "O52": [10.03, 9.73, 2.92], "O53": [5.07, 8.85, 1.47], "O57": [4.45, 4.14, 1.04], "O62": [2.31, 8.15, 10.35], "O65": [6.92, 4.42, 1.78], "O67": [7.36, 10.13, 3.16], "O69": [0.2, 5.89, 1.23], "O80": [-0.58, 8.11, 10.52], "O85": [1.83, -0.09, 0.13], "O86": [0.42, 9.26, 1.0], "Si93": [5.69, 5.21, 1.09], "Si95": [4.59, 7.72, 2.53], "Si96": [8.61, 10.14, 2.19], "Si97": [0.62, 8.93, 2.62], "Si104": [4.99, 10.44, 1.44], "Si105": [3.47, 3.31, 11.42], "Si110": [2.61, 7.04, 1.99]}}]}